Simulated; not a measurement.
{"formula": "Cr2(PO4)(P2O7)", "space_group": "C2/c", "property": "magnetic ordering temperature, exchange couplings and magnons", "method": {"name": "r²SCAN+U (U = 1 eV on Cr) fit to collinear orders' energies, with a classical Monte Carlo", "program": "The DFT code and UppASD 6.0.2", "known_error": "On oxides and fluorides with a U it was mostly too low, and came within a quarter of the measured ordering temperature for 7 of 9 in our first test but only 1 of 11 in a second, where it gave 0.1 to 2 times the measured one, and it was far too high for a ferromagnetic iodide."}, "notes": ["These values belong to the calculated collinear order, which may well not be the real one, and another order would have others.", "The couplings are from the energies of collinear orders, with the relaxed crystal held. 19 runs were made, in cells of up to 64 atoms. The k-meshes have 60 to 120 points.", "The Curie–Weiss temperature is much rougher than an ordering temperature, and can have the wrong sign where couplings compete.", "A coupling's neighbours are the number of such pairs that an atom of its first site has, on average.", "With the same couplings, quantum spins S would have mean-field and Curie–Weiss temperatures (S + 1)/S times as large as these classical ones.", "With a U the couplings and magnons may still be too strong. Classical spins order too low, which can hide that in the temperature.", "The remaining notes are on the crystal's structure and ground state.", "In our tests on oxides, the gap in r²SCAN with a U missed measured ones by 0.5 eV on average, and was about as often too wide as too narrow.", "r²SCAN+U can choose the wrong magnetic order, or give one to a crystal that really has none."], "caution": "The crystal's structure or ground state is in some doubt; see the notes after the results.", "values": {"curie_temperature_K": 124, "mean_field_temperature_K": 371, "curie_weiss_temperature_K": 371, "model_keeps_the_order": true, "magnon_bandwidth_meV": 159, "spin_wave_stiffness_meV_Å2": 101, "exchange_stiffness_pJ_per_m": 1.1, "mean_spins_with_what_they_induce_μB": {"Cr": 2.5}, "chief_couplings": [{"pair": "Cr–Cr", "distance_Å": 3.18, "neighbours": 1, "J_meV": 4.1}, {"pair": "Cr–Cr", "distance_Å": 4.69, "neighbours": 1, "J_meV": 5.4}, {"pair": "Cr–Cr", "distance_Å": 4.82, "neighbours": 1, "J_meV": 67.4}, {"pair": "Cr–Cr", "distance_Å": 5.51, "neighbours": 1, "J_meV": 19.3}, {"pair": "Cr–Cr", "distance_Å": 5.92, "neighbours": 2, "J_meV": -2.6}, {"pair": "Cr–Cr", "distance_Å": 6.17, "neighbours": 2, "J_meV": 2.3}]}, "structure": {"cell": {"a": 11.436, "b": 8.37, "c": 8.713, "beta": 113.72}, "sites": [["Cr", "8f", 0.1259, 0.2392, 0.0391], ["P", "4e", 0, 0.0426, 0.25], ["P", "8f", 0.1097, 0.4364, 0.7099], ["O", "4e", 0, 0.4796, 0.25], ["O", "8f", 0.0446, 0.3232, 0.5652], ["O", "8f", 0.0769, 0.056, 0.9047], ["O", "8f", 0.0949, 0.1474, 0.2122], ["O", "8f", 0.1856, 0.4329, 0.1754], ["O", "8f", 0.1901, 0.3417, 0.8718]], "relaxed_in": "r²SCAN+U (U = 1 eV on Cr)", "starting_structure": "a calculated one from the Materials Project"}, "ground_state": {"method": "r²SCAN+U", "program": "dft", "energy_above_hull_meV_per_atom": 12, "magnetic_order": "ferromagnetic", "kind_of_order_is_decided_in_this_method": false}, "notes_on_the_results": {"notes": ["They are fitted to E = −Σ J e·e over pairs of unit vectors, so a positive J favours parallel spins. There are 12 couplings, out to 7.4 Å, which take in those of longer bonds. Of the couplings, 6 are too small to tell from none, and taken as none. The fit misses the energies by 2.8 meV per spin, where those energies span 99 meV per spin. With only 7 of the couplings it misses by 3.3, so the others may be standing in for something else, and the results are rough. In this method it is a metal, whose couplings can reach much further than these cells show, so the fit is rougher than an insulator's.", "All of one atom's couplings add up to: Cr +95.9 meV.", "In the model this order is stable against every small turn, so no spiral, canting or other order lies lower.", "The magnons are from linear spin-wave theory without anisotropy. Their stiffness is the geometric mean of three principal values that run from 39 to 190 meV Å². The higher magnons would be broadened by the electrons' spin flips.", "The remaining notes are on the crystal's structure and ground state.", "The magnetic order is undecided, since the lowest states are too close to rank with confidence."]}, "run_times": {"this_property": ["r²SCAN+U single point, 19 runs (spin-polarised): from 25 s (32 atoms, 120 k-points) to 5.8 min (64 atoms, 64 k-points) on 16 vCPUs (AMD EPYC), summing to 32 min.", "UppASD, classical Heisenberg Monte Carlo temperature scan with the model's ground state and spin waves (4 spins and 16 couplings per cell, supercells of some thousands of spins): 17 s on 16 vCPUs (Intel Xeon).", "Together these used 8.7 vCPU-hours."]}}